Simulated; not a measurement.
{"formula": "YNbFe4", "space_group": "F-43m", "property": "magnetic ground state among collinear orders", "method": {"name": "r²SCAN", "program": "dft", "known_error": "On metals of V to Ni other than oxides and halides in our tests, it told rightly whether a magnet has a net moment or is an antiferromagnet in 82 of 96, made strong magnets' net moments 14% too large on average, and gave moments to 13 of 22 that have no magnetic order. Its competing phases and elements may have used any of our builds. Put on one zero, their energies agreed within 0.13 meV per atom in nine of ten, but about one magnetic run in fifty ended in another state."}, "notes": ["The moments are spins alone, and a site's is that within a sphere whose radius is about 0.4 of its atom's shortest bond.", "The polarisation is averaged over about 0.1 eV.", "Moments that are too large can reverse the polarisation's sign, as they do in iron.", "r²SCAN puts the magnetic metals Cr, Fe and Co too low in energy beside many of their compounds, so one that has been made can seem unstable, most of all where that element is among its competing phases.", "In our tests r²SCAN made most magnetic metals' net moments too large, a few by over half. A weak moment can be several times too large, and even a large one may not be real."], "caution": "Some of these results are doubtful; see the notes after them.", "structure": {"cell": {"a": 7.137}, "sites": [["Y", "4a", 0, 0, 0], ["Nb", "4c", 0.25, 0.25, 0.25], ["Fe", "16e", 0.6248, 0.6248, 0.6248]], "relaxed_in": "r²SCAN", "starting_structure": "a calculated one from the Alexandria database"}, "values": {"magnetic_order": "ferrimagnetic", "kind_of_order_is_decided_in_this_method": true, "net_moment_μB_per_formula_unit": 7.17, "magnetisation_T": 0.92, "site_moments_μB": {"Y": -0.37, "Nb": -1.32, "Fe": 2.56}, "spin_polarisation_at_fermi_level_percent": 12, "list_of_orders": [{"order": "the ground state's order (spins opposed in none of the Fe–Fe pairs at 2.52 Å and all of the Fe–Nb pairs at 2.96 Å)", "energy_meV_per_magnetic_atom": 0}, {"order": "spins opposed in 1/4 of the Fe–Fe pairs at 2.52 Å and 3/4 of the Fe–Nb pairs at 2.96 Å (0.5 μB on Nb)", "energy_meV_per_magnetic_atom": 97}, {"order": "spins opposed in 1/3 of the Fe–Fe pairs at 2.52 Å (no moment on Nb)", "energy_meV_per_magnetic_atom": 153}]}, "ground_state": {"method": "r²SCAN", "program": "dft", "energy_above_hull_meV_per_atom": 77}, "notes_on_the_results": {"notes": ["By their coarse meshes of k-points, the list's energies can be several meV off.", "Spins are parallel out to 2.52 Å, and opposed in all of the Fe–Nb pairs at 2.96 Å.", "This is the lowest state found from 13 collinear starts. The list's distances and energies, per Nb or Fe atom, are from rougher runs with fewer k-points, on the structure relaxed from parallel spins. Some spins of a parallel start turned over by themselves, so there is no relaxed parallel state to compare with. The list leaves out further states, from +162 up."]}}